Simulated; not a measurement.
{"formula": "Ca3IrZn2", "space_group": "Pnma", "property": "Mössbauer parameters", "of": {"nucleus": "193Ir"}, "method": {"name": "r²SCAN", "program": "dft", "known_error": "These runs use's own PAW data, which differ from the ground state's."}, "notes": ["Spin–orbit coupling is left out, which can move the gradients at and beside Ir. In our tests it moved some heavy elements' by next to nothing, and Bi's in Bi₂Se₃ by over half."], "structure": {"cell": {"a": 11.981, "b": 4.232, "c": 12.074}, "sites": [["Ca", "4c", 0.055, 0.25, 0.1264], ["Ca", "4c", 0.2236, 0.25, 0.7902], ["Ca", "4c", 0.3878, 0.25, 0.0471], ["Ir", "4c", 0.1243, 0.25, 0.3677], ["Zn", "4c", 0.2972, 0.25, 0.4844], ["Zn", "4c", 0.4754, 0.25, 0.8121]], "relaxed_in": "r²SCAN", "starting_structure": "a calculated one from the Alexandria database"}, "values": {"sites": {"Ir": {"isomer_shift_mm_per_s": 1.65, "quadrupole_splitting_mm_per_s": 2.01, "Vzz_1e21_V_per_m2": 12.5, "asymmetry": 0.5, "Vzz_axis": "at 85° to its shortest bond (to Zn)"}}}, "ground_state": {"method": "r²SCAN", "program": "dft", "energy_above_hull_meV_per_atom": 0, "magnetic_order": "none"}, "notes_on_the_results": {"notes": ["The parameters are for atoms at rest. Velocities are for the γ ray of 73 keV. The splitting has the sign of eQVzz, for the ground level's tabulated quadrupole moment Q of +751 mb (Stone, IAEA, INDC(NDS)-0833, 2021).", "By Löwdin's projections in the DFT code, Ir's d orbitals hold 8.51 electrons, and dxy + dx²−y² − (dxz + dyz)/2 − dz² is −0.05, with z along the axis of Vzz. These counts move charge from anions to cations, so they compare only between sites with like neighbours, and to about 0.03 electron. A positive imbalance makes Vzz more positive, but uneven p orbitals, which aren't counted, often outweigh it.", "The isomer shift is against Ir metal, from the density at the nucleus by a straight line that is fitted to the measured shifts of 7 sites. So few sites make the known error itself unsure, and five of them are complex ions, which we calculated in salts of our own choice."]}, "run_times": {"this_property": ["r²SCAN single point with electric field gradients (24 atoms, 320 k-points): 3.8 min on 4 vCPUs (Intel Xeon).", "r²SCAN single point with electric field gradients on a coarser k-mesh as a check (24 atoms, 144 k-points): 1.9 min on 4 vCPUs (Intel Xeon).", "r²SCAN single point (24 atoms, 144 k-points): 31 s on 16 vCPUs (AMD EPYC).", "Together these used 31 vCPU-minutes."]}}